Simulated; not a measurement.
{"formula": "Fe3SnC", "space_group": "Pm-3m", "property": "phonon-limited electrical resistivity", "method": {"name": "An attempt at harmonic phonons and their coupling to each spin's electrons by linear response in PBEsol, without spin–orbit coupling", "program": "dft", "known_error": "It leaves out magnons and disorder of the spins, and in our tests it gave 0.24 to 0.79 times the measured resistivities of seven magnets that are ordered at 300 K, and Fe's current a polarisation of 21%, against 77% measured in a film (arXiv:2412.20531)."}, "notes": ["It's in PBEsol since we don't run r²SCAN's linear response on magnets.", "The remaining notes are on the crystal's structure and ground state.", "r²SCAN puts the magnetic metals Cr, Fe and Co too low in energy beside many of their compounds, so one that has been made can seem unstable, most of all where that element is among its competing phases. r²SCAN puts grey tin, the reference for Sn, about 0.1 eV per atom too far below white tin, the metal (against the real difference in Mehl et al., arXiv:2010.07168). So a metal's formation energy can be about 0.1 eV too high for each Sn atom, as our fit to measured intermetallics also finds, with a wide scatter. That changes its energy above the hull only where elemental Sn is a competing phase.", "r²SCAN can give a metal moments that are too large, or that the real one lacks, and can choose the wrong order."], "caution": "The crystal's structure or ground state is in some doubt; see the notes after the results.", "values": {"resistivity_300K_microohm_cm": null}, "structure": {"cell": {"a": 3.929}, "sites": [["Fe", "3c", 0, 0.5, 0.5], ["Sn", "1a", 0, 0, 0], ["C", "1b", 0.5, 0.5, 0.5]], "relaxed_in": "r²SCAN", "starting_structure": "a calculated one from the Materials Project"}, "ground_state": {"method": "r²SCAN", "program": "dft", "energy_above_hull_meV_per_atom": 172, "magnetic_order": "antiferromagnetic"}, "notes_on_the_results": {"notes": ["No value is given. PBEsol loses its moments, so the response would be of another state than the ground state's. Either state may be the real one.", "The remaining notes are on the crystal's structure and ground state.", "In its magnetic order, a distortion strains the crystal by up to 2.7%, which is averaged out in the structure that is given."]}, "run_times": {"this_property": ["PBEsol single point, 3 runs (10 atoms): from 4 s (108 k-points, spin-polarised) to 15 s (9×9×9 k-mesh, spin-polarised) on 4 vCPUs (AMD EPYC), summing to 26 s.", "PBEsol relaxation (10 atoms, 7×7×7 k-mesh, spin-polarised, 8 steps): 12 s on 16 vCPUs (AMD EPYC).", "PBEsol relaxation (10 atoms, 7×7×7 k-mesh, 2 steps): 7 s on 4 vCPUs (AMD EPYC).", "Together these used 5.4 vCPU-minutes."]}}